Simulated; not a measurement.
{"formula": "Sc3Co8In", "space_group": "P3m1", "property": "orbital make-up of the electronic states", "method": {"name": "r²SCAN, with Löwdin's projections of the states", "program": "our DFT code", "known_error": "In our tests on 61 crystals, our DFT code and VASP agreed within 0.05 eV on a centre and 1 point on a share nine times in ten, but another choice of orbitals often changes a share by 10 to 60% of itself, and typically moves a centre by 0.1 eV, or by 0.3 for an early metal's d and 0.7 for a metal's p."}, "notes": ["Our DFT code projects the states on free atoms' orbitals, made orthogonal by Löwdin's method, and our own script averages over energy, so counts and shares are approximate.", "A shell's centre is the mean energy of the middle 80% of its filled states, over all its element's atoms, and its marks are the means around their 10% and 90% points. Its count includes its share of the bonds, so a formally empty shell has one too.", "Energies are from the Fermi level, and states are counted down to −12 eV, or −17 for Sc 3d, In 5s and In 5p. A shell may have gaps between its marks, so its centre is a mean and needn't be a level. Weight in a distant band can pull a mark far out, and the centre too.", "Densities of states are of both spins, and are converged to about 5%, except beside narrow peaks and in dips. Those at the Fermi level are averaged over about 0.1 eV, so beside a steep edge they take in its tail.", "The rest of the states lies in shells that aren't named, such as most elements' outer s, or in no orbital, as between the atoms. Most metals' empty p shells aren't projected on, so their neighbours' counts and shares take in part of that weight.", "The d shell of Sc is wide enough to take in part of the neighbours' states, so its weight in the filled states and at the Fermi level can be too high.", "These states are calculated without spin–orbit coupling, which would split In 5p.", "The remaining notes are on the crystal's structure and ground state.", "r²SCAN puts the magnetic metals Cr, Fe and Co too low in energy beside many of their compounds, so one that has been made can seem unstable, most of all where that element is among its competing phases.", "r²SCAN can give a metal moments that are too large, or that the real one lacks, and can choose the wrong order."], "values": {"filled_shells": {"Sc 3d": {"electrons_per_atom": 2.0, "centre_eV": -2.25, "lower_mark_eV": -4.7, "upper_mark_eV": -0.5}, "Co 3d": {"electrons_per_atom": 7.8, "centre_eV": -2.67, "lower_mark_eV": -4.3, "upper_mark_eV": -1.0}, "In 5s": {"electrons_per_atom": 1.3, "centre_eV": -6.75, "lower_mark_eV": -8.6, "upper_mark_eV": -2.5}, "In 5p": {"electrons_per_atom": 2.8, "centre_eV": -3.53, "lower_mark_eV": -6.1, "upper_mark_eV": -0.8}}, "states_at_the_fermi_level_per_eV_per_atom": 0.91, "mean_states_per_eV_per_atom_in_ranges_from_the_fermi_level": {"−1.5 to 0 eV": 0.84, "−0.3 to 0 eV": 0.82, "0 to 0.3 eV": 0.95, "0 to 1.5 eV": 1.01}, "shares_at_the_fermi_level_percent": {"Co 3d": 69, "Sc 3d": 14, "In 5p": 5, "the rest": 12}, "states_at_the_fermi_level_per_eV_per_atom_of_its_element": {"Sc 3d": 0.49, "Co 3d": 0.94, "In 5s": 0.039, "In 5p": 0.55}}, "structure": {"cell": {"a": 4.852, "c": 8.108}, "sites": [["Sc", "1a", 0, 0, 0], ["Sc", "1a", 0, 0, 0.3788], ["Sc", "1b", "1/3", "2/3", 0.5133], ["Co", "1c", "2/3", "1/3", 0.4382], ["Co", "1c", "2/3", "1/3", 0.9458], ["Co", "3d", 0.4989, 0.5011, 0.1934], ["Co", "3d", 0.8341, 0.1659, 0.6901], ["In", "1b", "1/3", "2/3", 0.8814]], "relaxed_in": "r²SCAN", "starting_structure": "a calculated one from the Alexandria database"}, "ground_state": {"method": "r²SCAN", "program": "our DFT code", "energy_above_hull_meV_per_atom": 3, "magnetic_order": "ferromagnetic"}, "notes_on_the_results": {"notes": ["Within 1.5 eV of the Fermi level the density of states, per eV and atom and averaged over about 0.1 eV, is highest (1.39) at the upper end of that range. Within 1.5 eV of the Fermi level it is lowest (0.64) at −0.60 eV."]}, "run_times": {"this_property": ["Our DFT code, r²SCAN single point with density of states (12 atoms, 405 k-points, 2,048-point k-mesh for the density of states, spin-polarised): 2.1 min on 16 vCPUs (AMD EPYC)."]}}